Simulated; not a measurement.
{"material": "amorphous Sn₅₀Si₃₀W₂₀ oxide", "nominal_atomic_percent": {"O": 68.75, "Si": 9.38, "Sn": 15.62, "W": 6.25}, "how_its_cells_were_made": "The learned potential PET-MAD-S 1.6 cooled 6 melts of about 100 atoms (starting temperature 3500 to 4000 K) at 78 to 89 K/ps, with its pressure corrected to DFT's, to 45% of their starting temperature, and then to 300 K in a few ps. VASP, in r²SCAN+rVV10 without spin, then relaxed each glass's atoms and volume at 0 K. Springs kept the hot anions from pairing. So fast a quench leaves more disorder than a real glass has, and the composition may really crystallise or unmix.", "cell": "Number 3 of 6. One cell's values scatter about the glass's.", "atoms_in_the_cell": {"O": 71, "Si": 9, "Sn": 16, "W": 7}, "structure": {"method": "A learned potential's quench, last relaxed in r²SCAN+rVV10 by our DFT code.", "cubic_cell_side_angstrom": 11.429, "positions_angstrom": {"O": [[10.2, 10.02, 4.21], [10.57, 7.41, 11.27], [3.05, 7.83, 3.83], [0.83, 0.43, 3.71], [6.74, 6.24, 10.13], [1.78, 3.7, 8.15], [11.42, 11.24, 6.08], [9.44, 7.29, 5.61], [7.38, 5.72, 6.46], [4.87, 3.05, 2.07], [6.36, 3.35, 8.11], [11.2, 10.83, 1.65], [4.41, 11.12, 3.97], [5.77, 0.96, 9.88], [8.78, 9.52, 1.09], [0.13, 2.03, 1.42], [6.49, 9.82, 2.82], [2.67, 4.26, 2.61], [1.11, 11.36, 8.5], [2.72, 10.53, 6.2], [1.34, 8.89, 0.28], [9.4, 10.05, 7.73], [5.02, 0.23, 1.19], [11.17, 2.31, 10.05], [4.75, 5.88, 5.18], [9.07, 2.91, 0.44], [4.33, 8.81, 1.49], [4.58, 8.53, 6.11], [2.62, 10.5, 2.18], [8.5, 8.5, 10.06], [5.11, 5.78, 1.61], [1.46, 8.94, 8.41], [6.21, 3.52, 4.99], [1.55, 0.32, 11.41], [10.29, 3.96, 5.04], [3.64, 2.48, 4.4], [4.06, 3.2, 9.68], [8.36, 2.49, 6.3], [6.5, 9.85, 11.26], [10.82, 2.4, 7.07], [2.43, 6.72, 6.67], [4.14, 6.07, 10.51], [11.16, 4.76, 1.06], [3.41, 10.55, 9.84], [7.2, 1.62, 3.41], [6.48, 3.63, 11.04], [9.69, 7.77, 2.74], [0.48, 8.64, 6.18], [10.84, 9.74, 10.28], [10.74, 4.74, 10.08], [5.19, 8.3, 9.28], [6.64, 10.54, 8.36], [1.56, 6.31, 9.29], [2.65, 1.69, 2.1], [0.62, 8.46, 2.8], [7.34, 8.31, 6.67], [3.85, 3.94, 6.94], [2.35, 1.69, 6.58], [0.34, 6.26, 4.64], [7.73, 11.08, 5.69], [5.35, 1.02, 6.4], [4.86, 5.84, 8.19], [1.48, 4.03, 5.52], [7.32, 7.53, 0.96], [2.03, 6.61, 1.11], [10.43, 7.5, 8.61], [10.01, 1.34, 4.66], [11.28, 5.32, 7.09], [2.14, 4.45, 10.99], [7.66, 4.76, 2.09], [7.15, 7.3, 4.25]], "Si": [[2.41, 3.29, 6.61], [7.74, 8.87, 0.0], [10.92, 0.01, 4.51], [9.87, 2.55, 5.75], [5.31, 6.74, 9.52], [3.45, 2.87, 2.86], [7.87, 7.05, 5.7], [0.11, 4.92, 5.47], [10.11, 8.35, 9.9]], "Sn": [[7.82, 8.38, 2.78], [6.73, 5.55, 0.54], [6.56, 3.42, 3.0], [3.67, 0.78, 5.44], [2.41, 8.44, 1.95], [3.09, 4.93, 9.13], [10.78, 8.96, 1.26], [5.7, 4.69, 6.57], [11.22, 3.63, 8.51], [6.93, 1.53, 5.37], [0.68, 7.16, 7.64], [3.38, 5.16, 1.0], [0.63, 5.96, 11.14], [10.86, 8.05, 4.43], [1.48, 10.18, 10.16], [5.27, 10.24, 9.81]], "W": [[3.65, 7.27, 5.43], [1.27, 0.48, 1.76], [5.76, 2.72, 9.68], [4.8, 10.41, 2.33], [10.74, 3.16, 0.22], [7.8, 10.0, 7.12], [1.18, 10.32, 7.05]]}}, "density": {"method": "The volume that VASP's r²SCAN+rVV10 gave after the learned potential's quench.", "known_error": "It was 4% from the measured density (root mean square) in 45 oxide glasses and dense films.", "g_per_cm3": 5.09}, "thermal_conductivity": {"method": "Calculated by the harmonic theory of Allen and Feldman, in r²SCAN+rVV10 without spin, by our plane-wave PAW DFT code. That relaxed the cell's atoms again at its volume, to 0.003 eV/Å, and found its force constants by perturbation theory, at 500 eV and Γ. They were interpolated to 4×4×4 wavevectors, with the long-ranged forces of the Born charges. A mode's diffusivity sums its couplings to the others by the heat flux, and we gave that sum's delta function a Gaussian's standard deviation of 1.1 meV, which is four spacings of the lower half of the modes. The modes have Bose–Einstein statistics, and the structure is frozen at every temperature. Anharmonicity, the long free paths of sound waves, any electrons' heat and a film's interfaces are left out.", "known_error": "It usually reads low, and it failed its check on films. For about 55 bulk oxide glasses at room temperature, it gave a median 0.8 of the measured value, and 0.65 to 1.1 for eight in ten. About a quarter of those were measured as diffusivities, which we multiplied by our own heat capacities. For 19 oxide and nitride films the median was 0.8 too, but that range was 0.5 to 1.6, and it predicted the changes between one laboratory's films no better than assuming none. In–Zn and In–Ga–Zn oxides read 0.45 to 0.75, and no oxide of Hf or Zr could be checked. Other temperatures are nearly unchecked, and the cold values can be much lower still, as Si₃N₄'s was at 100 K.", "at_300_k_w_per_m_k": 0.495, "along_x_y_and_z_at_300_k_w_per_m_k": [0.462, 0.517, 0.504], "by_temperature_w_per_m_k": {"100 K": 0.3, "150 K": 0.38, "200 K": 0.431, "250 K": 0.468, "300 K": 0.495, "400 K": 0.532, "500 K": 0.555, "600 K": 0.57}}, "dielectric_response": {"method": "Perturbation theory in r²SCAN+rVV10 by our DFT code, on a shifted 2×2×2 mesh, with the ions' part from the harmonic modes at Γ. One soft mode can dominate that part in a cell.", "known_error": "These weren't themselves checked against measurements. In 356 oxide cells both constants were a median 2% above those of a method in VASP, whose static constant erred by about 25% against measured oxides. That one was 1.6 to 1.8 times too high for five of nine films with much La or Zr, and only 0.4 to 0.6 of the four highest measured constants, those of Nb₂O₅, SrTa₂O₆, LaLuO₃ and a bismuth borate.", "electronic_dielectric_constant": 3.26, "static_dielectric_constant": 10.0, "mean_born_charges_e": {"O": -1.82, "Si": 3.41, "Sn": 4.06, "W": 4.78}}, "run_times": ["r²SCAN+rVV10 relaxation, perturbation theory with a field and Allen–Feldman sums in our DFT code (103 atoms): 737 s on 16 vCPUs (AMD EPYC)."]}